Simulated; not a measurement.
{"formula": "La2Fe6Co6P7", "space_group": "P-6", "property": "magnetic ground state among collinear orders", "method": {"name": "r²SCAN", "program": "dft", "known_error": "On metals of V to Ni other than oxides and halides in our tests, it told rightly whether a magnet has a net moment or is an antiferromagnet in 82 of 96, made strong magnets' net moments 14% too large on average, and gave moments to 13 of 22 that have no magnetic order. Its competing phases and elements may have used any of our builds. Put on one zero, their energies agreed within 0.13 meV per atom in nine of ten, but about one magnetic run in fifty ended in another state."}, "notes": ["The moments are spins alone, and a site's is that within a sphere whose radius is about 0.4 of its atom's shortest bond.", "A label such as La1 counts that element's sites, in the structure's order.", "The polarisation is averaged over about 0.1 eV.", "Moments that are too large can reverse the polarisation's sign, as they do in iron.", "r²SCAN puts the magnetic metals Cr, Fe and Co too low in energy beside many of their compounds, so one that has been made can seem unstable, most of all where that element is among its competing phases.", "In our tests r²SCAN made most magnetic metals' net moments too large, a few by over half. A weak moment can be several times too large, and even a large one may not be real."], "caution": "Some of these results are doubtful; see the notes after them.", "structure": {"cell": {"a": 9.141, "c": 3.682}, "sites": [["La", "1a", 0, 0, 0], ["La", "1d", "1/3", "2/3", 0.5], ["Fe", "3j", 0.0971, 0.3829, 0], ["Fe", "3j", 0.4543, 0.2412, 0], ["Co", "3k", 0.0394, 0.7628, 0.5], ["Co", "3k", 0.5145, 0.0641, 0.5], ["P", "1f", "2/3", "1/3", 0.5], ["P", "3j", 0.0605, 0.6234, 0], ["P", "3k", 0.2645, 0.0381, 0.5]], "relaxed_in": "r²SCAN", "starting_structure": "a guess, made by putting other elements into another crystal's structure, and relaxing or resizing it with learned potentials"}, "values": {"magnetic_order": "ferrimagnetic", "kind_of_order_is_decided_in_this_method": false, "net_moment_μB_per_formula_unit": 3.72, "magnetisation_T": 0.16, "site_moments_μB": {"La1": -0.05, "Fe1": -1.75, "Fe2": 2.43, "Co1": 0.52, "Co2": 0.22, "P1": -0.04}, "spin_polarisation_at_fermi_level_percent": 79, "list_of_orders": [{"order": "the ground state's order (spins opposed in all of the Fe1–Fe2 pairs at 2.68 Å, none of the Fe2–Fe2 pairs at 2.92 Å, none of the Fe1–Fe1 pairs at 3.68 Å and all of the Fe1–Fe2 pairs at 4.07 Å)", "energy_meV_per_magnetic_atom": 0}, {"order": "spins opposed in all of the Fe1–Fe2 pairs at 2.68 Å, none of the Fe2–Fe2 pairs at 2.92 Å, none of the Fe1–Fe1 pairs at 3.68 Å and 1/3 of the Fe1–Fe2 pairs at 4.07 Å", "energy_meV_per_magnetic_atom": 2.4}, {"order": "spins opposed in 2/3 of the Fe1–Fe2 pairs at 2.68 Å, none of the Fe2–Fe2 pairs at 2.92 Å, none of the Fe1–Fe1 pairs at 3.68 Å and 2/3 of the Fe1–Fe2 pairs at 4.07 Å", "energy_meV_per_magnetic_atom": 10.6}]}, "ground_state": {"method": "r²SCAN", "program": "dft", "energy_above_hull_meV_per_atom": 94}, "notes_on_the_results": {"notes": ["By their coarse meshes of k-points, the list's energies can be several meV off.", "The magnetic order is undecided, since the lowest states are too close to rank with confidence. One of them has opposed spins and no net moment, and the values are for another. Spins are opposed in all of the Fe1–Fe2 pairs at 2.68 Å and in all of the Co1–Fe1 pairs at 2.69 Å.", "No state is clearly lower than this one, of those found from 86 collinear starts. The list's distances and energies, per magnetic atom, are from rougher runs with fewer k-points, on the structure relaxed from parallel spins. With the two compared states relaxed and with the full k-points, this state lies 52 meV per magnetic atom below parallel spins. The list leaves out further states, from +31 up. The atoms that count as magnetic here are all of the Fe and half of the Co."]}}